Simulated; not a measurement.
{"formula": "Zr3PtAl3Ge2", "space_group": "P-62m", "property": "relaxed structure and formation energy", "method": {"name": "r²SCAN", "program": "dft", "known_error": "On alloys and other crystals with few anions or none in our tests, it missed measured formation enthalpies by 0.05 eV per atom and volumes by 1.5% on average. Its competing phases and elements may have used any of our builds. Put on one zero, their energies agreed within 0.13 meV per atom in nine of ten, but about one magnetic run in fifty ended in another state."}, "notes": ["A learned potential took the relaxation's first steps, and DFT finished it. No distortion of lower symmetry was looked for, except any that an order of spins or orbitals brings, so the crystal may be unstable against one.", "The values with spin–orbit coupling rest on a further run, with no atom moved. All the others leave it out.", "The hull is built from a list of measured and predicted phases of these elements, in the same method. Most of those were relaxed by a learned potential and then loosely by DFT, which in a few left the potential's cell as it was.", "In our tests the cohesive energies of 22 transition metals missed by 0.4 eV per atom on average, and a compound carries its elements' errors in proportion.", "The states at the Fermi level are averaged over about 0.1 eV.", "The formation energy is relative to ω-Zr (lower in r²SCAN than its usual form), fcc Pt, fcc Al and diamond Ge.", "Our list of phases has no other structure of this formula, so none was compared."], "structure": {"cell": {"a": 6.843, "c": 3.902}, "sites": [["Zr", "3f", 0.4053, 0, 0], ["Pt", "1a", 0, 0, 0], ["Al", "3g", 0.7565, 0, 0.5], ["Ge", "2d", "1/3", "2/3", 0.5]], "relaxed_in": "r²SCAN", "before_relaxation": {"source": "a calculated one from the Alexandria database", "space_group": "P-62m", "cell": {"a": 6.901, "c": 3.958}, "sites": [["Zr", "3f", 0.4079, 0, 0], ["Pt", "1a", 0, 0, 0], ["Al", "3g", 0.7577, 0, 0.5], ["Ge", "2d", "1/3", "2/3", 0.5]]}}, "values": {"formation_energy_eV_per_atom": -0.816, "energy_above_hull_meV_per_atom": 82, "cohesive_energy_eV_per_atom": 5.4, "band_gap_eV": 0.0, "states_at_fermi_level_per_eV_per_atom": 0.63, "unenhanced_sommerfeld_coefficient_mJ_per_K2_per_mol_of_atoms": 1.48, "density_g_per_cm3": 7.29, "volume_Å3_per_atom": 17.58, "magnetic_order": "none", "formation_energy_with_spin_orbit_eV_per_atom": -0.815, "band_gap_with_spin_orbit_eV": 0.0, "states_at_fermi_level_with_spin_orbit_per_eV_per_atom": 0.65, "dimensions_of_bonding": 3, "is_polar": false, "nearest_neighbours_Å": {"Pt–Al": 2.57, "Al–Ge": 2.64, "Zr–Pt": 2.77}, "neighbours": {"Zr": "1 Pt at 2.77 Å, 4 Ge at 2.85 Å, 6 Al (2 at 3.10 and 4 at 3.11 Å) and 4 Zr at 3.60 Å", "Pt": "6 Al at 2.57 Å and 3 Zr at 2.77 Å", "Al": "2 Pt at 2.57 Å, 2 Ge at 2.64 Å, 2 Al at 2.89 Å and 6 Zr (2 at 3.10 and 4 at 3.11 Å)", "Ge": "3 Al at 2.64 Å and 6 Zr at 2.85 Å"}, "shortest_distances_of_other_pairs_Å": {"Pt–Pt": 3.9, "Ge–Ge": 3.9}, "lowest_mixture_of_other_formulas": [{"formula": "Zr4Pt9Al24", "space_group": "P-1", "share_of_atoms": 0.457, "formation_energy_eV_per_atom": -0.917, "structure_is_by_analogy": true}, {"formula": "Zr5Ge4", "space_group": "P4_12_12", "share_of_atoms": 0.444, "formation_energy_eV_per_atom": -0.921, "structure_is_from": "the Materials Project"}, {"formula": "ZrAl3", "space_group": "I4/mmm", "share_of_atoms": 0.049, "formation_energy_eV_per_atom": -0.525, "structure_is_from": "the Materials Project"}, {"formula": "ZrGe", "space_group": "Pnma", "share_of_atoms": 0.049, "formation_energy_eV_per_atom": -0.875, "structure_is_from": "the Materials Project"}], "energy_above_that_mixture_meV_per_atom": 82}, "notes_on_the_results": {"notes": ["No lower state came from starting with parallel or opposed spins. The first, coarse run had moments, which died in the relaxation."]}, "run_times": {"relaxation_and_ground_state": ["The learned potential PET-MAD, first guess at the structure, which DFT may not use (9 atoms): 16 s on 4 vCPUs (AMD EPYC).", "r²SCAN single point, 11 runs: from 6 s (9 atoms, 225 k-points, light settings) to 29 s (18 atoms, 5×5×5 k-mesh, spin-polarised, light settings) on 4 vCPUs (AMD EPYC), summing to 2.6 min.", "r²SCAN single point, 3 runs (18 atoms, spin-polarised, light settings): from 19 s to 25 s (both of those: 180 k-points) on 16 vCPUs (AMD EPYC), summing to 68 s.", "r²SCAN relaxation, 2 runs (9 atoms, 360 k-points, spin-polarised, 10 steps): 32 s each on 16 vCPUs (AMD EPYC).", "r²SCAN single point with band energies (9 atoms, 360 k-points, bands at 144 k-points): 9 s on 16 vCPUs (AMD EPYC).", "r²SCAN single point with density of states (9 atoms, 200 k-points, 1,600-point k-mesh for the density of states): 17 s on 4 vCPUs (AMD EPYC).", "r²SCAN+SOC single point with density of states (9 atoms, 200 k-points, 1,600-point k-mesh for the density of states): 13 s on 16 vCPUs (AMD EPYC).", "Together these used 54 vCPU-minutes."]}}